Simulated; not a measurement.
{"formula": "V3Ru4Si", "space_group": "R-3m", "property": "plasma frequency and Fermi velocity", "method": {"name": "r²SCAN", "program": "The DFT code and BoltzTraP2 26.3.1", "known_error": "In our tests on 28 metals, its plasma frequencies missed the measured ones by 13% in the median and were mostly too high, most of all in the magnets Fe and FeSn, at 1.7 and 2.6 times the measured."}, "notes": ["BoltzTraP2 interpolated the bands from 213 irreducible k-points. The sums over the Fermi surface are at 300 K, without spin–orbit coupling. The plasma frequency is Drude's, unscreened. All electrons are taken to have one mean free path λ, which isn't calculated. Correlations that make electrons heavier are left out.", "These are the figures of the magnetic order that is given, and can change much with that order.", "The remaining notes are on the crystal's structure and ground state.", "r²SCAN can give a metal moments that are too large, or that the real one lacks, and can choose the wrong order."], "structure": {"cell": {"a": 4.181, "c": 20.723}, "sites": [["V", "3a", 0, 0, 0], ["V", "6c", 0, 0, 0.2524], ["Ru", "6c", 0, 0, 0.1272], ["Ru", "6c", 0, 0, 0.3793], ["Si", "3b", 0, 0, 0.5]], "relaxed_in": "r²SCAN", "starting_structure": "a calculated one from the Alexandria database"}, "values": {"plasma_frequency_eV": 2.88, "rms_fermi_velocity_1e5_m_per_s": 2.47, "resistivity_times_mean_free_path_1e-16_ohm_m2": 16.0, "lowest_plasma_frequency_eV": 1.93, "highest_plasma_frequency_eV": 3.25, "resistivity_times_mean_free_path_along_best_axis_1e-16_ohm_m2": 12.9, "resistivity_times_mean_free_path_along_worst_axis_1e-16_ohm_m2": 30.4, "spin_polarisation_of_current_percent": 39}, "ground_state": {"method": "r²SCAN", "program": "dft", "energy_above_hull_meV_per_atom": 0, "magnetic_order": "ferromagnetic"}, "notes_on_the_results": {"notes": ["The plasma frequency is 3.25 eV in the ab plane and 1.93 along c, with a root mean square of 2.88.", "The resistivity times λ is 12.9 × 10⁻¹⁶ Ω m² in the ab plane and 30.4 along c, with a harmonic mean of 16.0.", "The mean plasma frequency is 2.40 eV for the majority spin and 1.59 eV for the minority spin, which add in squares. In these sums the two spins have 0.53 and 0.15 states per eV and atom, with root-mean-square velocities of 2.34 and 2.87 × 10⁵ m/s. With one relaxation time, the current's spin polarisation is 39%, in favour of the majority spin."]}, "run_times": {"this_property": ["r²SCAN single point with band energies, 3 runs (8 atoms, 864 k-points, spin-polarised): from 12 s (bands at 213 k-points) to 20 s (bands at 320 k-points) on 16 vCPUs (AMD EPYC), summing to 45 s.", "BoltzTraP2, band interpolation and Boltzmann transport, 2 runs (8 atoms, 10 bands): 8 s (98 irreducible k-points) and 8 s (213 irreducible k-points) on 4 vCPUs (AMD EPYC).", "Together these used 13 vCPU-minutes."]}}